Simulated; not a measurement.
{"formula": "C8H20S2Si2", "space_group": "P-1", "property": "effective masses", "method": {"name": "r²SCAN+rVV10 without spin–orbit coupling or phonons, as the bare bands' conductivity masses, averaged over each edge's carriers at 300 K", "program": "The DFT code and BoltzTraP2 26.3.1"}, "notes": ["A carrier's mass is the harmonic mean over directions.", "The distance to the next band is the least at one k-point, among the states within 0.1 eV of the edge.", "A density-of-states mass gives the effective density of states at 300 K, and can lie under the conductivity mass where a band isn't parabolic.", "Coordinates of k are in the reciprocal axes of the conventional cell.", "The remaining notes are on the crystal's structure and ground state.", "In a crystal of molecules, the gap in r²SCAN+rVV10 was typically 35 to 45% narrower than by G₀W₀ in our tests."], "caution": "Some of these results are doubtful; see the notes after them.", "structure": {"cell": {"a": 6.534, "b": 9.775, "c": 10.569, "alpha": 98.57, "beta": 96.42, "gamma": 105.78}, "sites": [["Si", "2i", 0.1424, 0.4202, 0.2482], ["Si", "2i", 0.2412, 0.0051, 0.7523], ["C", "2i", 0.1105, 0.876, 0.595], ["C", "2i", 0.1328, 0.1634, 0.7786], ["C", "2i", 0.1614, 0.626, 0.7773], ["C", "2i", 0.2112, 0.9195, 0.901], ["C", "2i", 0.2418, 0.5777, 0.3856], ["C", "2i", 0.2519, 0.2719, 0.2954], ["C", "2i", 0.2393, 0.4634, 0.0955], ["C", "2i", 0.4687, 0.9324, 0.2641], ["H", "2i", 0.0322, 0.8651, 0.201], ["H", "2i", 0.0474, 0.894, 0.9239], ["H", "2i", 0.1445, 0.9418, 0.5198], ["H", "2i", 0.1377, 0.2175, 0.6951], ["H", "2i", 0.1962, 0.5284, 0.8016], ["H", "2i", 0.195, 0.7942, 0.5779], ["H", "2i", 0.2361, 0.2415, 0.8618], ["H", "2i", 0.173, 0.6647, 0.3684], ["H", "2i", 0.1956, 0.5438, 0.475], ["H", "2i", 0.2235, 0.6417, 0.687], ["H", "2i", 0.1506, 0.3782, 0.0132], ["H", "2i", 0.216, 0.5653, 0.0757], ["H", "2i", 0.2322, 0.182, 0.2157], ["H", "2i", 0.3107, 1.003, 0.9826], ["H", "2i", 0.4175, 0.6211, 0.4002], ["H", "2i", 0.3759, 0.8502, 0.1807], ["H", "2i", 0.4265, 0.3225, 0.3216], ["H", "2i", 0.4108, 0.4729, 0.1], ["H", "2i", 0.398, 0.0218, 0.2744], ["H", "2i", 0.4525, 0.8846, 0.3511], ["S", "2i", 0.1783, 0.2064, 0.4405], ["S", "2i", 0.3177, 0.7676, 0.9111]], "relaxed_in": "r²SCAN+rVV10", "starting_structure": "a measured one from the Crystallography Open Database"}, "values": {"electron_mass_mₑ": 4.1, "electron_masses_by_direction_mₑ": {"at 11° from [11−1]": 3.0, "at 21° from [011]": 3.9, "at 28° from the normal to the bc plane": 7.3}, "electron_density_of_states_mass_mₑ": 7.2, "effective_density_of_conduction_states_at_300_K_per_cm3": 4.8e+20, "conduction_bottom_at": "near k = (0.4, −0.29, 0.42)", "distance_to_the_next_conduction_band_eV": 0.01, "hole_mass_mₑ": 7.3, "hole_masses_by_direction_mₑ": {"at 3° from [11−1]": 3.6, "at 21° from a": 12, "at 12° from [111]": 20}, "hole_density_of_states_mass_mₑ": 6.1, "effective_density_of_valence_states_at_300_K_per_cm3": 3.8e+20, "valence_top_at": "zone-boundary point k = (0.5, 0, −0.5)", "distance_to_the_next_valence_band_eV": 0.0}, "ground_state": {"method": "r²SCAN+rVV10", "program": "dft", "energy_above_hull_meV_per_atom": 124, "magnetic_order": "none"}, "notes_on_the_results": {"notes": ["HSE06 puts the conduction bottom at Γ, so the electrons' masses may differ from these."], "on_the_method": {"known_error": "We have no test on crystals of molecules or on bands as narrow as its electrons' and holes', whose masses depend strongly on the functional, and whose real carriers often hop as small polarons."}}, "run_times": {"this_property": ["r²SCAN+rVV10 single point with band energies, 7 runs (64 atoms, 16 k-points): from 9 s (bands at 1 k-point) to 61 s (bands at 320 k-points) on 16 vCPUs (AMD EPYC), summing to 3.7 min.", "BoltzTraP2, band interpolation and Boltzmann transport (64 atoms, 8 bands, 573 irreducible k-points): 20 s on 4 vCPUs (Intel Xeon).", "Together these used 61 vCPU-minutes."]}}